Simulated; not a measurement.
{"formula": "BaBS3", "space_group": "P1", "property": "Raman spectrum", "method": {"name": "harmonic modes at Γ, from force constants by displacements in r²SCAN+rVV10, and Born charges and Raman tensors by perturbation theory in r²SCAN, with Placzek's formula for a powder's areas at 532 nm and 300 K, off resonance", "program": "The DFT code, with our own scripts for the modes, their symmetries and their areas", "known_error": "In our tests on 40 insulators, half of 110 measured Raman lines were met within 1.4%, and nine in ten within 7%; the line of largest area was the one that is measured strongest in 8 of 10 crystals (whose spectra we took from memory), and no efficiency was set against a measured one."}, "notes": ["Strongest means of largest area. Widths aren't calculated, and a narrow line may stand taller.", "Only a few kinds of bond are examined in naming a mode's motion, so it may also stretch others.", "Stability away from Γ wasn't calculated.", "The remaining notes are on the crystal's structure and ground state.", "The gap in r²SCAN+rVV10 is typically 20 to 30% too narrow, by our tests."], "caution": "Some of these results are doubtful; see the notes after them.", "structure": {"cell": {"a": 4.38, "b": 6.617, "c": 9.372, "alpha": 70.56, "beta": 78.41, "gamma": 89.7}, "sites": [["Ba", "1a", 0, 0, 0], ["Ba", "1a", 0.2081, 0.6814, 0.5655], ["B", "1a", 0.2783, 0.3272, 0.232], ["B", "1a", 0.5497, 0.592, 0.8777], ["S", "1a", 0.3848, 0.5874, 0.0752], ["S", "1a", 0.42, 0.0743, 0.2376], ["S", "1a", 0.5927, 0.3672, 0.8095], ["S", "1a", 0.638, 0.8687, 0.751], ["S", "1a", 0.8134, 0.6377, 0.3421], ["S", "1a", 0.9913, 0.3358, 0.3994]], "relaxed_in": "r²SCAN+rVV10", "starting_structure": "a calculated one from the Alexandria database"}, "values": {"lines_allowed_by_symmetry": 27, "strongest_line_cm-1": 54, "strongest_line_percent_of_area": 10, "strongest_line_efficiency_1e-9_per_cm_per_sr": 160, "total_efficiency_1e-9_per_cm_per_sr": 1600, "lines": [{"frequency_cm-1": 54, "symmetry": "A", "area_percent_of_strongest": 100, "kinetic_energy_and_motion": "Ba 62%, S 37%"}, {"frequency_cm-1": 64, "symmetry": "A", "area_percent_of_strongest": 17, "kinetic_energy_and_motion": "Ba 77%, S 22%"}, {"frequency_cm-1": 69, "symmetry": "A", "area_percent_of_strongest": 43, "kinetic_energy_and_motion": "S 51%, Ba 46%"}, {"frequency_cm-1": 91, "symmetry": "A", "area_percent_of_strongest": 55, "kinetic_energy_and_motion": "S 87%; turns B₂S₆ groups"}, {"frequency_cm-1": 92, "symmetry": "A", "area_percent_of_strongest": 50, "kinetic_energy_and_motion": "Ba 80%, S 17%"}, {"frequency_cm-1": 105, "symmetry": "A", "area_percent_of_strongest": 26, "kinetic_energy_and_motion": "S 68%, Ba 30%"}, {"frequency_cm-1": 113, "symmetry": "A", "area_percent_of_strongest": 39, "kinetic_energy_and_motion": "S 86%"}, {"frequency_cm-1": 117, "symmetry": "A", "area_percent_of_strongest": 28, "kinetic_energy_and_motion": "S 66%, Ba 29%"}, {"frequency_cm-1": 124, "symmetry": "A", "area_percent_of_strongest": 34, "kinetic_energy_and_motion": "S 53%, Ba 42%"}, {"frequency_cm-1": 138, "symmetry": "A", "area_percent_of_strongest": 31, "kinetic_energy_and_motion": "S 87%; bends B₂S₆ groups"}, {"frequency_cm-1": 140, "symmetry": "A", "area_percent_of_strongest": 32, "kinetic_energy_and_motion": "S 76%, Ba 19%"}, {"frequency_cm-1": 168, "symmetry": "A", "area_percent_of_strongest": 39, "kinetic_energy_and_motion": "S 95%; bends B₂S₆ groups"}, {"frequency_cm-1": 190, "symmetry": "A", "area_percent_of_strongest": 44, "kinetic_energy_and_motion": "S 90%; bends B₂S₆ groups"}, {"frequency_cm-1": 210, "symmetry": "A", "area_percent_of_strongest": 60, "kinetic_energy_and_motion": "S 94%; bends B₂S₆ groups"}, {"frequency_cm-1": 219, "symmetry": "A", "area_percent_of_strongest": 19, "kinetic_energy_and_motion": "S 94%; bends B₂S₆ groups"}, {"frequency_cm-1": 265, "symmetry": "A", "area_percent_of_strongest": 51, "kinetic_energy_and_motion": "S 93%; bends B₂S₆ groups"}, {"frequency_cm-1": 282, "symmetry": "A", "area_percent_of_strongest": 25, "kinetic_energy_and_motion": "S 91%; bends B₂S₆ groups"}, {"frequency_cm-1": 325, "symmetry": "A", "area_percent_of_strongest": 47, "kinetic_energy_and_motion": "S 91%; bends B₂S₆ groups"}, {"frequency_cm-1": 395, "symmetry": "A", "area_percent_of_strongest": 50, "kinetic_energy_and_motion": "B 73%, S 27%; bends B₂S₆ groups"}, {"frequency_cm-1": 433, "symmetry": "A", "area_percent_of_strongest": 73, "kinetic_energy_and_motion": "S 74%, B 26%; stretches B–S symmetrically"}, {"frequency_cm-1": 464, "symmetry": "A", "area_percent_of_strongest": 11, "kinetic_energy_and_motion": "B 78%, S 22%; bends B₂S₆ groups"}, {"frequency_cm-1": 480, "symmetry": "A", "area_percent_of_strongest": 22, "kinetic_energy_and_motion": "S 97%; stretches B–S"}, {"frequency_cm-1": 498, "symmetry": "A", "area_percent_of_strongest": 68, "kinetic_energy_and_motion": "S 100%; stretches S–S"}, {"frequency_cm-1": 797, "symmetry": "A", "area_percent_of_strongest": 6, "kinetic_energy_and_motion": "B 80%, S 20%; stretches B–S antisymmetrically"}, {"frequency_cm-1": 829, "symmetry": "A", "area_percent_of_strongest": 22, "kinetic_energy_and_motion": "B 86%; stretches B–S"}, {"frequency_cm-1": 901, "symmetry": "A", "area_percent_of_strongest": 12, "kinetic_energy_and_motion": "B 84%, S 16%; stretches B–S antisymmetrically"}, {"frequency_cm-1": 951, "symmetry": "A", "area_percent_of_strongest": 18, "kinetic_energy_and_motion": "B 86%; stretches B–S"}], "optical_modes_by_where_symmetry_allows_them": {"Raman and infrared": "27A"}, "mean_electronic_permittivity": 4.43}, "ground_state": {"method": "r²SCAN+rVV10", "program": "dft", "energy_above_hull_meV_per_atom": 55, "magnetic_order": "none"}, "notes_on_the_results": {"notes": ["The line at 433 cm⁻¹ is 73% as strong as the strongest, so the calculation's error could make them change places.", "In the vibration at 54 cm⁻¹, with the largest move of an atom taken as 0.1 Å, the first-order changes of length include −0.04 to +0.15 Å for Ba–S (3.05 to 3.64 Å long, and changing most at 3.64).", "For the three strongest lines, the sites with at least 15% of the kinetic energy are: Ba1 (50%) and S1 (28%) in the A line at 54 cm⁻¹; S1 (31%), S3 (20%) and B2 (17%) in the A line at 433 cm⁻¹; S6 (44%) and S5 (32%) in the A line at 498 cm⁻¹. An element's sites are numbered in the structure's order.", "With a least direct gap of only 1.90 eV in r²SCAN+rVV10, the Raman strengths are rough, and in our test a gap of 1.2 eV gave ZnO the wrong strongest line. They grow fast as a gap narrows, so any error in the gap shows in them, and a laser of 2.33 eV that is near the real gap, or above it, gives other strengths, by resonance.", "Polar modes are given at their transverse frequencies, with only the Raman area that is scattered within about 15 cm⁻¹ of those. Their longitudinal and oblique waves scatter at other frequencies, up to 980 cm⁻¹, and are left out of the lines, the total and the shares."]}, "run_times": {"this_property": ["r²SCAN+rVV10 finite-difference Γ-point phonons with their ground state (10 atoms, 72 k-points): 9 s on one H100 GPU.", "r²SCAN DFPT permittivity and Born charges with their ground state (10 atoms, 72 k-points, further k-points of its own for the field's response): 17 s on 16 vCPUs (AMD EPYC).", "r²SCAN DFPT Raman tensors and χ⁽²⁾ with their ground state (10 atoms, 72 k-points, further k-points of its own for the field's response): 6 s on one H100 GPU.", "Together these used 4.5 vCPU-minutes and 16 s of an H100."]}}